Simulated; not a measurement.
{"formula": "LaFeCoSi2", "space_group": "I-4m2", "property": "magnetic ground state among collinear orders", "method": {"name": "r²SCAN", "program": "dft", "known_error": "On metals of V to Ni other than oxides and halides in our tests, it told rightly whether a magnet has a net moment or is an antiferromagnet in 82 of 96, made strong magnets' net moments 14% too large on average, and gave moments to 13 of 22 that have no magnetic order. Its competing phases and elements may have used any of our builds. Put on one zero, their energies agreed within 0.13 meV per atom in nine of ten, but about one magnetic run in fifty ended in another state."}, "notes": ["The moments are spins alone, and a site's is that within a sphere whose radius is about 0.4 of its atom's shortest bond.", "r²SCAN puts the magnetic metals Cr, Fe and Co too low in energy beside many of their compounds, so one that has been made can seem unstable, most of all where that element is among its competing phases.", "Plain r²SCAN's moments in the antiferromagnetic metals that we tested were about right where the measured ones are large, but 1 to 2 μB too high where those are about 2 μB or less. Plain r²SCAN also gives moments, small or large, to many metals that have no magnetic order."], "caution": "Some of these results are doubtful; see the notes after them.", "values": {"magnetic_order": "antiferromagnetic", "kind_of_order_is_decided_in_this_method": true, "net_moment_μB_per_formula_unit": 0.0, "site_moments_μB": {"Fe": [1.41, -1.41], "Co": [0.94, -0.94]}, "list_of_orders": [{"order": "the ground state's order (spins opposed in all of the Co–Fe pairs at 2.85 Å, none of the Fe–Fe pairs at 4.03 Å and none of the Co–Fe pairs at 5.04 Å)", "energy_meV_per_magnetic_atom": -2.1}, {"order": "Co opposed to Fe (spins opposed in all of the Co–Fe pairs at 2.85 Å, none of the Fe–Fe pairs at 4.03 Å and all of the Co–Fe pairs at 5.04 Å)", "energy_meV_per_magnetic_atom": 0}, {"order": "spins opposed in half of the Co–Fe pairs at 2.85 Å, all of the Fe–Fe pairs at 4.03 Å and all of the Co–Fe pairs at 5.04 Å (1.7 μB on Fe)", "energy_meV_per_magnetic_atom": 12.6}]}, "structure": {"cell": {"a": 4.032, "c": 10.085}, "sites": [["La", "2a", 0, 0, 0], ["Fe", "2c", 0, 0.5, 0.25], ["Co", "2d", 0, 0.5, 0.75], ["Si", "4e", 0, 0, 0.359]], "relaxed_in": "r²SCAN", "starting_structure": "a calculated one from the Open Quantum Materials Database"}, "ground_state": {"method": "r²SCAN", "program": "dft", "energy_above_hull_meV_per_atom": 34}, "notes_on_the_results": {"notes": ["By their coarse meshes of k-points, the list's energies can be several meV off.", "Spins are opposed in all of the Co–Fe pairs at 2.85 Å and in none of the Co–Co pairs at 4.03 Å. The spins form alternating (100) layers, 2.0 Å apart.", "This is the lowest state found from 15 collinear starts. The list's distances and energies, per Fe or Co atom, are from rougher runs with fewer k-points, on the structure relaxed from parallel spins. With the two compared states relaxed and with the full k-points, this state lies 3.0 meV per Fe or Co atom below the state that parallel spins led to. Some spins of a parallel start turned over by themselves, so there is no relaxed parallel state to compare with. The list leaves out further states, from +12.8 up."]}}